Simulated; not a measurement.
{"formula": "SmScSi", "space_group": "I4/mmm", "property": "relaxed structure and formation energy", "method": {"name": "r²SCAN", "program": "our DFT code", "known_error": "On compounds of trivalent lanthanides with 4f in the core in our tests, it missed measured volumes by 1.5% and five formation enthalpies by 0.1 eV per atom on average. Its competing phases and elements may have used one too. Put on one zero, their energies agreed within 0.13 meV per atom in nine of ten, but about one magnetic run in fifty ended in another state."}, "notes": ["A learned potential took the relaxation's first steps, and DFT finished it. No distortion of lower symmetry was looked for, except any that an order of spins or orbitals brings, so the crystal may be unstable against one.", "The hull is built from a list of measured and predicted phases of these elements, in the same method. Most of those were relaxed by a learned potential and then loosely by DFT, which in a few left the potential's cell as it was.", "The states at the Fermi level are averaged over about 0.1 eV.", "Our list of phases has no other structure of this formula, so none was compared.", "Sm is calculated as trivalent, with its 4f electrons held in the core, so their moment and levels are left out. Its PAW file is pslibrary's, regenerated with an added f projector that was set by agreement with VASP.", "Holding 4f in the core leaves false steps in formation energy from one lanthanide to the next. The energy above the hull mostly cancels these steps. A frozen 4f shell overstates the lanthanides' contraction. In our r²SCAN tests against measured cells, insulators' volumes were typically 2% too large with Pr or Nd and 1 to 2% too small with Dy to Tm, against 0.5% too large with Y, La or Lu.", "r²SCAN can give a metal moments that are too large, or that the real one lacks, and can choose the wrong order."], "structure": {"cell": {"a": 4.26, "c": 15.724}, "sites": [["Sm", "4e", 0, 0, 0.1776], ["Sc", "4c", 0, 0.5, 0], ["Si", "4e", 0, 0, 0.3765]], "relaxed_in": "r²SCAN", "before_relaxation": {"source": "a measured one from the Crystallography Open Database", "space_group": "I4/mmm", "cell": {"a": 4.255, "c": 15.56}, "sites": [["Sm", "4e", 0, 0, 0.1751], ["Sc", "4c", 0, 0.5, 0], ["Si", "4e", 0, 0, 0.38]]}}, "values": {"formation_energy_eV_per_atom": -0.725, "energy_above_hull_meV_per_atom": 0, "band_gap_eV": 0.0, "states_at_fermi_level_per_eV_per_atom": 0.52, "unenhanced_sommerfeld_coefficient_mJ_per_K2_per_mol_of_atoms": 1.22, "density_g_per_cm3": 5.2, "volume_Å3_per_atom": 23.78, "magnetic_order_without_4f_moments": "ferromagnetic", "kind_of_order_is_decided_in_this_method": true, "net_moment_without_4f_moments_μB_per_formula_unit": 0.96, "dimensions_of_bonding": 3, "is_polar": false, "nearest_neighbours_Å": {"Sc–Si": 2.88, "Sm–Si": 3.13}, "neighbours": {"Sm": "5 Si at 3.13 Å, 4 Sc at 3.51 Å and 4 Sm at 3.78 Å", "Sc": "4 Si at 2.88 Å, 4 Sc at 3.01 Å and 4 Sm at 3.51 Å", "Si": "4 Sc at 2.88 Å and 5 Sm at 3.13 Å"}, "shortest_distances_of_other_pairs_Å": {"Si–Si": 3.88}, "lowest_mixture_of_other_formulas": [{"formula": "Sm2ScSi2", "space_group": "P4/mbm", "share_of_atoms": 0.476, "formation_energy_eV_per_atom": -0.814, "structure_is_from": "the Materials Project"}, {"formula": "Sc5Si3", "space_group": "P6_3/mcm", "share_of_atoms": 0.381, "formation_energy_eV_per_atom": -0.81, "structure_is_from": "the Materials Project"}, {"formula": "Sm", "share_of_atoms": 0.143}], "energy_above_that_mixture_meV_per_atom": -29}, "measured": ["Measured at an unlisted temperature: a = 4.255 Å and c = 15.560 Å (Izvestiya Akademii Nauk SSSR, Metally, page 204, 1991; COD 1536911). The relaxed volume is 1.3% larger. In the measured cell, the relaxed fractional coordinates put every atom within 0.06 Å of its measured place.", "The measured magnetic order is ferromagnetic (quoted by Gupta and Suresh, arXiv:1408.3238, 2014). The calculation holds the 4f electrons of Sm in the core, and so leaves out their moments.", "The measured Curie temperature is 270 K (quoted by Gupta and Suresh, arXiv:1408.3238, 2014). The calculation holds the 4f electrons of Sm in the core, and so leaves out their moments.", "A real order can be non-collinear, or repeat over a longer distance than any of the few arrangements that are calculated.", "Measured: volume 23.48 Å³/atom (diffraction)."], "notes_on_the_results": {"notes": ["The formation energy is relative to rhombohedral Sm, hcp Sc (ferromagnetic in r²SCAN, unlike the real metal; the moments lower it by about 40 meV per atom) and diamond Si.", "The relaxed crystal is itself among the listed phases, one from the Materials Project, and the Materials Project or the COD lists a sample in its space group."]}, "run_times": {"relaxation_and_ground_state": ["Our DFT code, r²SCAN single point, 13 runs: from 8 s (6 atoms, 400 k-points, light settings) to 42 s (6 atoms, 400 k-points, spin-polarised, light settings) on 4 vCPUs (AMD EPYC), summing to 4.3 min.", "Our DFT code, r²SCAN single point, 4 runs (12 atoms, spin-polarised): from 13 s (200 k-points, light settings) to 68 s (288 k-points, light settings) on 16 vCPUs, summing to 1.9 min.", "Our DFT code, r²SCAN relaxation, 2 runs (spin-polarised): 11 s (6 atoms, 288 k-points, 5 steps) and 32 s (12 atoms, 392 k-points, 4 steps) on 16 vCPUs (AMD EPYC).", "Our DFT code, r²SCAN single point with band energies (6 atoms, 784 k-points, bands at 172 k-points, spin-polarised): 16 s on 16 vCPUs (AMD EPYC).", "Together these used 64 vCPU-minutes."]}}